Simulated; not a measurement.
{"formula": "Rb3K2OsO6", "space_group": "C2/m", "property": "Mössbauer parameters", "of": {"nucleus": "189Os"}, "method": {"name": "r²SCAN", "program": "dft", "known_error": "These runs use the DFT code's usual PAW data, as the ground state did."}, "notes": ["The parameters are for atoms at rest. Velocities are for the γ ray of 36.2 keV. The coupling is eQVzz, for the ground level's tabulated quadrupole moment Q of +860 mb (Stone, IAEA, INDC(NDS)-0833, 2021).", "The hyperfine field rests on the calculated magnetic order, leaves out its orbital and dipolar parts, which can be as large, and isn't given as a value. It has hardly been tested at this nucleus, and may be several times off.", "The isomer shift is against a source of ¹⁸⁹Ir, from the density at the nucleus by a straight line that is fitted to the measured shifts of 5 sites. So few sites, none of them in an alloy, make the known error itself unsure, and three of them are complex ions, which we calculated in salts of our own choice. We haven't compared this nucleus's calculated couplings with measured ones.", "Spin–orbit coupling is left out, which can move the gradients at and beside Os. In our tests it moved some heavy elements' by next to nothing, and Bi's in Bi₂Se₃ by over half.", "The gradients are those of the magnetic state, whose order, uneven filling of the orbitals or slight distortion can give a site a gradient or an asymmetry that the structure's symmetry forbids.", "The gradient at Os depends on how its open d shell is filled, which spin–orbit coupling, left out here, can change. In our tests on four salts of Fe with nearly degenerate d orbitals, the splittings were mostly 1.6 to 3 times too large.", "The remaining notes are on the crystal's structure and ground state.", "The magnetic orders were compared without spin–orbit coupling, which is strong on Os, and can change which is lowest.", "r²SCAN can choose the wrong magnetic order, or give one to a crystal that really has none."], "caution": "The crystal's structure or ground state is in some doubt; see the notes after the results.", "structure": {"cell": {"a": 6.408, "b": 10.975, "c": 6.424, "beta": 109.59}, "sites": [["Rb", "2a", 0, 0, 0], ["Rb", "4g", 0, 0.3285, 0], ["K", "4h", 0, 0.1656, 0.5], ["Os", "2d", 0, 0.5, 0.5], ["O", "4i", 0.3177, 0, 0.6857], ["O", "8j", 0.1828, 0.3777, 0.6803]], "relaxed_in": "r²SCAN", "starting_structure": "a calculated one from the Alexandria database"}, "values": {"sites": {"Os": {"isomer_shift_mm_per_s": -1.66, "quadrupole_coupling_mm_per_s": 13.93, "Vzz_1e21_V_per_m2": 19.6, "asymmetry": 0.03, "Vzz_axis": "towards a neighbouring O", "contact_hyperfine_field_T": null}}}, "ground_state": {"method": "r²SCAN", "program": "dft", "energy_above_hull_meV_per_atom": 0, "magnetic_order": "ferromagnetic", "kind_of_order_is_decided_in_this_method": false}, "notes_on_the_results": {"notes": ["At Os the calculation gives a contact hyperfine field of −34.5 T, counted as positive along the crystal's net spin moment.", "By Löwdin's projections in the DFT code, Os's d orbitals hold 5.50 electrons, and dxy + dx²−y² − (dxz + dyz)/2 − dz² is +0.38, with z along the axis of Vzz. These counts move charge from anions to cations, so they compare only between sites with like neighbours, and to about 0.03 electron. A positive imbalance makes Vzz more positive, but uneven p orbitals, which aren't counted, often outweigh it.", "The remaining notes are on the crystal's structure and ground state.", "The magnetic order is undecided, since an order that lay near or below parallel spins in rougher runs has no final run on this structure.", "A distortion to a lower symmetry strains the crystal by up to 0.5% and shifts atoms by up to 0.04 Å, which is averaged out in the structure that is given.", "Without a U, the gap in r²SCAN of a compound with moments on an open d shell can be several times too narrow."]}, "run_times": {"this_property": ["r²SCAN single point with electric field gradients (24 atoms, 256 k-points, spin-polarised): 74 s on 16 vCPUs (Intel Xeon).", "r²SCAN single point (24 atoms, 256 k-points, spin-polarised): 5.1 min on 16 vCPUs (Intel Xeon).", "Together these used 1.7 vCPU-hours."]}}